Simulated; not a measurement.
{"formula": "BaMnAsF", "space_group": "P4/nmm", "property": "relaxed structure and formation energy", "method": {"name": "r²SCAN", "program": "dft", "known_error": "On compounds other than oxides and halides in our tests, it missed measured formation enthalpies by 0.06 eV per atom and volumes by 1.6% on average. Its competing phases and elements may have used one too. Put on one zero, their energies agreed within 0.13 meV per atom in nine of ten, but about one magnetic run in fifty ended in another state."}, "notes": ["The hull is built from a list of measured and predicted phases of these elements, in the same method. Most of those were relaxed by a learned potential and then loosely by DFT, which in a few left the potential's cell as it was.", "In our tests the cohesive energies of 22 transition metals missed by 0.4 eV per atom on average, and a compound carries its elements' errors in proportion.", "Our list of phases has no other structure of this formula, so none was compared.", "r²SCAN can choose the wrong magnetic order, or give one to a crystal that really has none."], "caution": "Some of these results are doubtful; see the notes after them.", "structure": {"origin_choice": 2, "cell": {"a": 4.266, "c": 9.606}, "sites": [["Ba", "2c", 0.25, 0.25, 0.3391], ["Mn", "2a", 0.75, 0.25, 0], ["As", "2c", 0.25, 0.25, 0.8492], ["F", "2b", 0.75, 0.25, 0.5]], "relaxed_in": "r²SCAN", "before_relaxation": {"source": "a calculated one from the Open Quantum Materials Database", "space_group": "P4/nmm", "origin_choice": 2, "cell": {"a": 4.229, "c": 9.425}, "sites": [["Ba", "2c", 0.25, 0.25, 0.331], ["Mn", "2a", 0.75, 0.25, 0], ["As", "2c", 0.25, 0.25, 0.8614], ["F", "2b", 0.75, 0.25, 0.5]]}}, "values": {"formation_energy_eV_per_atom": -2.224, "energy_above_hull_meV_per_atom": 0, "cohesive_energy_eV_per_atom": 4.48, "band_gap_eV": 1.3, "gap_is_direct": false, "least_direct_gap_eV": 1.34, "density_g_per_cm3": 5.44, "volume_Å3_per_atom": 21.86, "magnetic_order": "antiferromagnetic", "kind_of_order_is_decided_in_this_method": true, "net_moment_μB_per_formula_unit": 0.0, "dimensions_of_bonding": 3, "is_polar": false, "nearest_neighbours_Å": {"Mn–As": 2.58, "Ba–F": 2.63}, "neighbours": {"Ba": "4 F at 2.63 Å and 4 As at 3.52 Å [BaF₄As₄ square antiprism]", "Mn": "4 As at 2.58 Å and 4 Mn at 3.02 Å [MnAs₄ tetrahedron]", "As": "4 Mn at 2.58 Å and 4 Ba at 3.52 Å", "F": "4 Ba at 2.63 Å"}, "shortest_distances_of_other_pairs_Å": {"Ba–Mn": 3.89}, "lowest_mixture_of_other_formulas": [{"formula": "BaMn2As2", "space_group": "I4/mmm", "share_of_atoms": 0.5, "formation_energy_eV_per_atom": -0.992, "structure_is_from": "the Materials Project"}, {"formula": "Ba3MnAsF5", "space_group": "P4/nmm", "share_of_atoms": 0.5, "formation_energy_eV_per_atom": -3.397, "structure_is_from": "our own calculations"}], "energy_above_that_mixture_meV_per_atom": -30}, "notes_on_the_results": {"notes": ["DFT reaches this structure both by itself and after a learned potential has taken the relaxation's first steps. No distortion of lower symmetry was looked for, except any that an order of spins or orbitals brings, so the crystal may be unstable against one.", "Through its 4 As and 4 F, Ba shares faces with 4 Ba, edges with 4 Ba and 4 Mn, and corners with 4 Ba and 8 Mn. Through its 4 As, Mn shares edges with 4 Ba and 4 Mn, and corners with 8 Ba and 4 Mn (Mn–As–Mn 112°).", "The formation energy is relative to bcc Ba, antiferromagnetic δ-Mn (lower in r²SCAN than its usual form), black As (not its usual form) and F₂ molecules.", "The relaxed crystal is itself among the listed phases, one from our own calculations.", "The band gap is indirect, from Γ to M. The least direct gap lies at Γ.", "Without a U, the gap in r²SCAN of a compound with moments on an open d shell can be several times too narrow."]}, "run_times": {"relaxation_and_ground_state": ["r²SCAN single point, 6 runs (8 atoms, spin-polarised): from 9 s (64 k-points) to 25 s (486 k-points) on 4 vCPUs (AMD EPYC), summing to 89 s.", "r²SCAN single point, 6 runs (16 atoms, 128 k-points, spin-polarised, light settings): 8 to 13 s each on 16 vCPUs (AMD EPYC), summing to 59 s.", "r²SCAN relaxation (8 atoms, 216 k-points, spin-polarised, 6 steps): 10 s on 16 vCPUs (AMD EPYC).", "r²SCAN relaxation, 2 runs (8 atoms, spin-polarised): 17 s (64 k-points, 6 steps) and 23 s (100 k-points, 7 steps) on 4 vCPUs (AMD EPYC).", "r²SCAN single point with band energies (8 atoms, 216 k-points, bands at 58 k-points, spin-polarised): 14 s on 16 vCPUs (AMD EPYC).", "r²SCAN single point with band energies (8 atoms, 216 k-points, bands at 12 k-points, spin-polarised): 18 s on 4 vCPUs (AMD EPYC).", "Together these used 32 vCPU-minutes."]}}